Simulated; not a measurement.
{"formula": "NbVIr2Ge2", "space_group": "Pm", "property": "Bader charges", "method": {"name": "r²SCAN, with Bader's analysis of the density", "program": "our DFT code", "known_error": "In our tests on over 100 crystals, our DFT code's and VASP's mean charges of an element differed by 0.01 e in the median, and by about 0.3 e at most, in perchlorates, where our DFT code's match a calculation with all the electrons."}, "notes": ["Sites are numbered by element in the order of the structure's list, and are given only where an element's atoms differ by 0.05 e or more.", "A Bader charge is not an oxidation state: in a salt it's usually smaller, and in an alloy it also counts how the atoms share the space.", "Our own script averages the atoms' charges, and gives any maximum of the density on a bond between two like atoms of a non-metal or metalloid to those atoms.", "The values leave out spin–orbit coupling.", "The remaining notes are on the crystal's structure and ground state.", "In an intermetallic compound, boride, carbide or silicide of a transition metal, the gap in r²SCAN can be too wide as well as too narrow."], "values": {"mean_charges_e": {"Nb": 1.49, "V": 1.3, "Ir": -1.5, "Ge": 0.11}, "charges_of_unlike_sites_e": {"Ge1": 0.14, "Ge2": 0.1, "Ge3": 0.19, "Ge4": 0.11, "Ge5": 0.05, "Ge6": 0.14, "Ge7": 0.05, "Ge8": 0.09}, "mean_basin_volumes_Å3": {"Nb": 13.8, "V": 10.6, "Ir": 22.6, "Ge": 16.5}}, "structure": {"cell": {"a": 8.336, "b": 4.171, "c": 12.502, "beta": 109.47}, "sites": [["Nb", "1a", 0, 0, 0], ["Nb", "1a", 0.2512, 0, 0.4968], ["Nb", "1a", 0.5024, 0, 0.9991], ["Nb", "1b", 0.1236, 0.5, 0.7464], ["V", "1a", 0.7473, 0, 0.4949], ["V", "1b", 0.3773, 0.5, 0.2491], ["V", "1b", 0.6254, 0.5, 0.7448], ["V", "1b", 0.8752, 0.5, 0.2501], ["Ir", "1a", 0.1871, 0, 0.8737], ["Ir", "1a", 0.4414, 0, 0.37], ["Ir", "1a", 0.6869, 0, 0.8681], ["Ir", "1a", 0.9324, 0, 0.3719], ["Ir", "1b", 0.0647, 0.5, 0.1296], ["Ir", "1b", 0.3194, 0.5, 0.6236], ["Ir", "1b", 0.567, 0.5, 0.1282], ["Ir", "1b", 0.8055, 0.5, 0.6177], ["Ge", "1a", 0.1261, 0, 0.2509], ["Ge", "1a", 0.3778, 0, 0.7477], ["Ge", "1a", 0.6268, 0, 0.2489], ["Ge", "1a", 0.8699, 0, 0.7425], ["Ge", "1b", 0.2524, 0.5, 0.003], ["Ge", "1b", 0.5008, 0.5, 0.4935], ["Ge", "1b", 0.7508, 0.5, 0.9976], ["Ge", "1b", 0.9964, 0.5, 0.4958]], "relaxed_in": "r²SCAN", "starting_structure": "a calculated one from the Open Quantum Materials Database"}, "ground_state": {"method": "r²SCAN", "program": "our DFT code", "energy_above_hull_meV_per_atom": 13, "magnetic_order": "none"}, "run_times": {"this_property": ["Our DFT code, r²SCAN single point with Bader charges (24 atoms, 120 k-points): 73 s on 16 vCPUs (AMD EPYC)."]}}